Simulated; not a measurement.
{"formula": "Sr2AgAuBi2", "space_group": "P-6m2", "property": "band gap", "method": {"name": "HSE06, without phonons or spin–orbit coupling, but for the values that name the coupling", "program": "dft", "known_error": "In our tests HSE06 closed several narrow gaps, of up to 0.3 eV, and an optical one of 0.75 eV. A zero can also be false where the real crystal has a lower symmetry."}, "values": {"band_gap_eV": 0.0, "band_gap_with_spin_orbit_eV": 0.0}, "structure": {"cell": {"a": 4.852, "c": 8.656}, "sites": [["Sr", "2g", 0, 0, 0.2511], ["Ag", "1c", "1/3", "2/3", 0], ["Au", "1f", "2/3", "1/3", 0.5], ["Bi", "1d", "1/3", "2/3", 0.5], ["Bi", "1e", "2/3", "1/3", 0]], "relaxed_in": "r²SCAN+rVV10", "starting_structure": "a calculated one from the Open Quantum Materials Database"}, "ground_state": {"method": "r²SCAN+rVV10", "program": "dft", "energy_above_hull_meV_per_atom": 1, "band_gap_eV": 0.0, "band_gap_with_spin_orbit_eV": 0.0, "magnetic_order": "none"}, "notes_on_the_results": {"notes": ["The valence and conduction bands overlap, by at least 0.50 eV.", "When HSE06 is made self-consistent with spin–orbit coupling, any gap is still under 0.05 eV."]}, "run_times": {"this_property": ["HSE06 single point with band energies (6 atoms, 144 k-points, bands at 2 k-points): 30 s on 16 vCPUs (AMD EPYC).", "HSE06+SOC single point with band energies (6 atoms, 144 k-points, bands at 1 k-point): 1.9 min on 32 vCPUs (AMD EPYC).", "Together these used 69 vCPU-minutes."]}}